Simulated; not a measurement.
{"formula": "Cs2UOI5", "space_group": "I4mm", "property": "magnetic ground state among collinear orders", "method": {"name": "r²SCAN+U (U = 1 eV on uranium)", "program": "dft", "known_error": "On oxides and halides of Ce and uranium we have tested it on only two measured magnets, which are too few to give its error."}, "notes": ["The moments are spins alone, and a site's is that within a sphere whose radius is about 0.4 of its atom's shortest bond.", "A label such as I1 counts that element's sites, in the structure's order.", "The values with spin–orbit coupling rest on a further run, with no atom moved and the spins started along c. All the others leave it out. A small change in an actinide's spin doesn't show that the coupling matters little.", "The moments on uranium are the spins alone, without the orbital moment, which opposes the spin and is usually as large or larger. The real moments on uranium, and their order, may be quite different, or they may vanish.", "In our tests on UO₂, CeO₂ and CeF₃, the gap in r²SCAN+U was about 1 to 3 eV too narrow (against the measured gaps in Chen and Kaltsoyannis, J. Phys. Chem. C 126, 11426, 2022; Lukens et al., Chemical Science, 2023; and Itoh et al., Journal of Luminescence, 2009).", "With spin–orbit coupling a gap in r²SCAN+U is usually too narrow, so it needn't be nearer the real one than the gap without."], "caution": "Some of these results are doubtful; see the notes after them.", "structure": {"cell": {"a": 8.645, "c": 11.22}, "sites": [["Cs", "4b", 0, 0.5, 0], ["U", "2a", 0, 0, 0.24], ["O", "2a", 0, 0, 0.0803], ["I", "2a", 0, 0, 0.5044], ["I", "8c", 0.2495, 0.2495, 0.2498]], "relaxed_in": "r²SCAN+U (U = 1 eV on uranium)", "starting_structure": "a calculated one from the Alexandria database"}, "values": {"magnetic_order": "antiferromagnetic", "kind_of_order_is_decided_in_this_method": true, "net_moment_μB_per_formula_unit": 0.0, "site_moments_μB": {"U": [0.83, -0.83], "O": [0.07, -0.07], "I1": [0.05, -0.05]}, "with_spin_orbit": {"sizes_of_spin_moments_μB": {"U": 0.77}}, "without_it_on_the_same_k_points": {"sizes_of_spin_moments_μB": {"U": 0.83}}, "list_of_orders": [{"order": "the ground state's order (spins opposed in half of the U–U pairs at 8.30 Å)", "energy_meV_per_magnetic_atom": -0.8}, {"order": "spins opposed in all of the U–U pairs at 8.30 Å", "energy_meV_per_magnetic_atom": -0.7}, {"order": "parallel spins", "energy_meV_per_magnetic_atom": 0}, {"order": "no moments", "energy_meV_per_magnetic_atom": 911}]}, "ground_state": {"method": "r²SCAN+U", "program": "dft", "energy_above_hull_meV_per_atom": 64}, "notes_on_the_results": {"notes": ["By their coarse meshes of k-points, the list's energies can be several meV off.", "Spins are opposed in half of the U–U pairs at 8.30 Å and in all at 8.64 Å. The spins form alternating (110) layers, 6.1 Å apart. With its spins parallel, the net moment is 1.00 μB per formula unit, which counts the spin outside the spheres too. The spins lie 8.3 Å or more apart and hardly couple, so they would be paramagnetic at all but the lowest temperatures.", "This is the lowest state found from four collinear starts. The list's distances and energies, per U, are from rougher runs with fewer k-points, on the structure relaxed from parallel spins. With the full k-points, and relaxed only where that promised a gain, this state lies 0.8 meV per U below parallel spins. Relaxing this order promised next to no gain, so its structure is the one to which the parallel start relaxed. In the list, the state at +911 is a metal.", "The electrons with a U may settle in several states, and this is the lowest that a search found in this cell."]}}